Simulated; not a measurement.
{"property": "binding energies and charge levels of a defect pair", "host": "crystalline InGaZnO₄, with Ga and Zn ordered in rows", "formula": "InGaZnO4", "space_group": "P2/m", "defect": "F on a site of O next to Sn on a site of Ga", "symbol": "F_O–Sn_Ga", "method": "The defects' values and the gaps are calculated by DFT, and not measured. The main ones are the hybrid HSE06's, with PBE0's and r²SCAN's beside them where those were obtained. The program is the DFT code, a plane-wave PAW code, at 420 eV, with one mean-value k-point in each supercell. In every functional the cell is held at r²SCAN's lattice, and the host's sites and the distances between them are r²SCAN's. At each charge r²SCAN relaxed many starts in the small cell (sites, bonds made or broken, spins and random moves), and the best of those in the main cell. HSE06 then relaxed the best few at the charges that might be stable, with further starts where a carrier might settle on one atom. PBE0, whose gap is wider, relaxed HSE06's lowest states again. Charged cells have Kumagai and Oba's correction (Phys. Rev. B 89, 195205), by our own code, with the static permittivity. Band edges are the perfect crystal's in the same functional, a hybrid's from a coarse mesh plus r²SCAN's change to a fine one, and they aren't shifted to the measured gap. As a check of the size, r²SCAN's lowest structures were relaxed again in the large cell. There is no spin–orbit coupling, dispersion term or vibrational energy. Each run's spin is collinear and fixed. Open shells with no net spin were tried only on dangling bonds in a covalent crystal, or where some moments had turned over by themselves. Holes on separate anions were mostly tried only with parallel spins, so their net spin is undecided.", "known_error": "Against 60 measured levels of pairs, most of them in Si and none a deep one in an oxide, this method's HSE06 missed by 0.09 eV on average and by at most 0.42, so close levels or spins may be in the wrong order, and 14 of the 60 came out metastable or at or beyond a band's edge. Against 18 measured binding energies HSE06 missed by 0.21 eV on average and by at most 0.74, nearly always binding too strongly. Other functionals' values weren't checked against measurements. Levels in wide-gap oxides and nitrides are probably less sure, since they move with the share of exact exchange. The large cell moved about 95% of r²SCAN's levels and bindings by 0.09 eV or less, though it tends to move a layered host's further. Searching 61 defects again, with three times the random moves, found a lower state in HSE06 for 5 of them, by 0.2 to 0.5 eV, and at 7 of 183 stable charges.", "definitions": "The two parts are nearest neighbours of their kinds of site, and an interstitial lies beside its partner or on an atom beside it. A binding energy is the separate parts' energy less the pair's, so it's positive where they attract. At a fixed charge the parts share it in the cheapest way that their counted states allow, which may leave a hole (h⁺) or an electron (e⁻) to the crystal. At a given Fermi level each has its own stable charge, and electrons come and go at that level. A neutral defect is the lowest of its neutral state and its charged ones with their carriers given to the crystal, at the band's edge or self-trapped. Each charge has the lowest sites, shape and spin that were found for it, so a level may join states on unlike sites. Levels are thermodynamic. Stable charges, structures and unlabelled values are HSE06's. A level at or just beyond an edge is of a localised state, and may lie inside the real gap, above all where HSE06's is too narrow. Another functional's values are for the same charges, from its own valence band, and may lie outside its own gap. They're left out where no such state was obtained in it, or its lowest isn't counted. A state isn't counted if a carrier has over 30% of its weight spread on the far half of the atoms, so shallow, hydrogen-like levels are missing, and such a donor or acceptor shows as charged across the gap. Nor is one in which the host breaks down at an extreme charge, by joining its anions with more holes than the parts bring or by further atoms leaving their sites, though most that have a milder charge's shape do count, as do most pairs with v_O at +2. Such states weren't searched in full. A state's energy is its cell's less the perfect cell's, with its electrons exchanged at the valence band's top and no reservoir for its atoms. Its nearest atoms are in Å from its middle. An atom's moment is the spin in its share of the cell, which can be a neighbour's dangling bond's. A small v is a vacancy.", "notes_with_values_in_HSE06_unless_they_name_another_method": [], "band_gap_eV": {"HSE06": 2.98, "PBE0": 3.68, "r2SCAN": 1.78}, "binding_energies": {"at_fixed_charge": [{"reaction": "F_O(+1) + Sn_Ga(+1) → F_O–Sn_Ga(+2)", "binding_eV": {"HSE06": -0.8, "PBE0": -0.81, "r2SCAN": -0.82, "r2SCAN_in_the_large_cell": -0.86}}, {"reaction": "F_O(+1) + Sn_Ga(+1) + 2 e⁻ → F_O–Sn_Ga(0)", "binding_eV": {"HSE06": -0.29}}], "by_fermi_level_in_HSE06": [{"fermi_level": "the valence band's top", "reaction": "F_O(+1) + Sn_Ga(+1) → F_O–Sn_Ga(+2)", "binding_eV": {"HSE06": -0.8}}, {"fermi_level": "mid-gap", "reaction": "F_O(+1) + Sn_Ga(+1) → F_O–Sn_Ga(+2)", "binding_eV": {"HSE06": -0.8}}, {"fermi_level": "the conduction band's bottom", "reaction": "F_O(+1) + Sn_Ga(+1) + 2 e⁻ → F_O–Sn_Ga(0)", "binding_eV": {"HSE06": -0.29}}], "between_neutral_defects_in_HSE06": {"binding_eV": {"HSE06": -0.29}, "with_their_carriers_in_the_crystal": ["F_O(+1)", "Sn_Ga(+1)"]}, "further_apart_in_r2SCAN": {"charge": 2, "about": "Some pairings beyond nearest neighbours, on the nearest pair's kinds of site, each relaxed once at its spin, with no search. A negative energy means that it's bound more strongly.", "pairings": [{"sites_apart_Å": 3.79, "energy_above_the_nearest_pair_eV": {"r2SCAN": -0.41}}, {"sites_apart_Å": 3.92, "energy_above_the_nearest_pair_eV": {"r2SCAN": -0.43}}, {"sites_apart_Å": 3.94, "energy_above_the_nearest_pair_eV": {"r2SCAN": -0.45}}]}}, "stable_charges_in_HSE06": [2, 0], "charge_transition_levels": [{"transition": "(+2/0)", "above_valence_band_eV": {"HSE06": 2.73, "PBE0": 3.11, "r2SCAN": 1.73, "r2SCAN_in_the_large_cell": 1.68}, "below_conduction_band_in_HSE06_eV": 0.26}], "levels_of_metastable_charges_between": [{"transition": "(+1/0)", "above_valence_band_eV": {"HSE06": 2.34, "r2SCAN": 1.48}, "below_conduction_band_in_HSE06_eV": 0.65}], "parts_alone": {"F_O": {"stable_charges_in_HSE06": [1], "charge_transition_levels": []}, "Sn_Ga": {"stable_charges_in_HSE06": [1], "charge_transition_levels": []}}, "states": [{"method": "HSE06", "charge": 2, "stable_for_fermi_levels_eV": [0.0, 2.73], "net_spin_μB": 0, "structure": "One F lies on a 4-fold site of O, with 1 Sn at 2.11 Å, 3 In at 2.39 to 2.48 Å and 6 O at 2.84 to 2.90 Å. One Sn lies on a 5-fold site of Ga, with 4 O at 1.92 to 2.05 Å and 1 F at 2.11 Å. Those two atoms are 2.11 Å apart.", "energy_eV": {"HSE06": -2489.131}, "of_which_Kumagai_Oba_correction_eV": 0.665, "nearest_atoms": ["F 0.02 0.01 -1.05", "Sn -0.02 -0.01 1.05", "O -1.69 -0.98 1.04", "O -0.05 1.93 1.03", "O 1.65 -1.01 1.03", "O -0.08 -0.04 3.10", "In 1.74 -1.01 -2.36", "In -0.01 2.02 -2.37", "In -1.79 -1.04 -2.38", "O -0.01 -1.86 -3.18", "O -1.62 0.93 -3.18", "O 1.62 0.94 -3.30"], "next_state_found": {"method": "HSE06", "higher_by_eV": {"HSE06": 0.1}, "net_spin_μB": 0, "structure": "One Sn lies on a 5-fold site of Ga, with 4 O at 1.96 to 2.07 Å and 1 F at 2.03 Å. One F lies on a 4-fold site of O, with 1 Sn at 2.03 Å, 2 Zn at 2.14 to 2.15 Å, 1 Ga at 2.65 Å and 2 O at 2.70 to 2.77 Å. Those two atoms are 2.03 Å apart."}}, {"method": "HSE06", "charge": 1, "stable_for_fermi_levels_eV": null, "net_spin_μB": 1, "structure": "One Sn lies on a 5-fold site of Ga, with 4 O at 2.03 to 2.18 Å and 1 F at 2.28 Å. One F lies 0.47 Å from a 4-fold site of O, with 2 Zn at 2.01 Å, 1 Sn at 2.28 Å and 1 Ga at 2.56 Å. Those two atoms are 2.28 Å apart. Its largest moments, in μB, are 0.31 on Sn, 0.11 on F and 0.11 on O.", "energy_eV": {"HSE06": -2486.019}, "of_which_Kumagai_Oba_correction_eV": 0.214}, {"method": "HSE06", "charge": 0, "stable_for_fermi_levels_eV": [2.73, 2.98], "net_spin_μB": 0, "structure": "One F lies between the sites, with 1 Ga at 1.84 Å and 1 Zn at 1.95 Å. One Sn lies on a 5-fold site of Ga, with 4 O at 2.07 to 2.34 Å. A 4-fold site of O is empty, 1.29 Å from the F and 1.64 Å from the Sn. Those two atoms are 2.93 Å apart.", "energy_eV": {"HSE06": -2483.681}, "of_which_Kumagai_Oba_correction_eV": 0, "nearest_atoms": ["F -0.02 1.40 0.10", "Sn 0.07 -1.51 -0.16", "Ga -1.84 1.26 -0.18", "Zn 1.88 1.20 -0.27", "O -1.59 -2.71 0.18", "O 1.66 -2.82 0.09", "O 0.00 -1.81 -2.27", "O -0.03 -1.75 2.16", "Zn 0.03 0.21 2.48", "O -1.84 3.11 0.06", "Zn 0.02 3.89 -0.19", "O 1.82 3.11 0.18", "O -1.70 1.06 1.98", "O 1.77 1.13 2.12", "O -1.67 1.07 -2.08", "O 1.64 1.06 -2.22"], "next_state_found": {"method": "HSE06", "higher_by_eV": {"HSE06": 0.03}, "net_spin_μB": 0, "structure": "One F lies between the sites, with 2 Zn at 1.92 to 1.93 Å, 1 Ga at 2.41 Å and 2 O at 2.44 to 2.45 Å. One Sn lies 0.33 Å from a 5-fold site of Ga, with 4 O at 2.09 to 2.34 Å. A 4-fold site of O is empty, 1.43 Å from the F and 1.57 Å from the Sn. Those two atoms are 2.99 Å apart."}}], "search": {"charges_tried": [-2, -1, 0, 1, 2], "r2SCAN_relaxations_in_the_small_cell": 312, "r2SCAN_relaxations_in_the_main_cell": 25, "HSE06_relaxations": 10}, "host_crystal": {"lattice": "relaxed in r²SCAN", "primitive_cell_Å": ["6.6339 0.0247 0.0277", "-1.6478 2.8541 0.0000", "1.6985 0.9806 8.6079"], "atoms_Å": ["Ga 1.6543 2.8578 0.0470", "In 1.6927 2.8800 5.5759", "Ga 0.0327 1.9216 2.4968", "O 1.6350 2.8467 2.2002", "O 0.0520 1.9327 0.3436", "O 6.6606 1.9428 4.4664", "O 5.0066 0.9878 6.7130", "Zn 1.6929 0.9774 8.5639", "In 5.0097 2.8923 5.5897", "Zn 3.3403 1.9285 2.5878", "O 5.0529 2.9173 2.3209", "O 3.2680 1.8868 0.2505", "O 3.3670 1.9440 4.5695", "O 1.6662 0.9620 6.5822"], "static_permittivity_in_r2SCAN_xx_yy_zz": [9.2, 9.1, 17.2], "supercells": {"small": {"atoms": 84, "nearest_image_Å": 9.9}, "main": {"atoms": 168, "nearest_image_Å": 13.2, "matrix": [[-2, -3, 1], [0, 3, -1], [-1, -3, -1]], "k_point": [0.147, 0.187, -0.292]}, "large": {"atoms": 336, "nearest_image_Å": 17.3}}}, "run_times": ["search of many r²SCAN relaxations, four at a time, in the small cell, 9 runs (84 atoms): 358 to 2,711 s each on 16 vCPUs (AMD EPYC, Intel Xeon).", "r²SCAN relaxation, in the main cell, 30 runs: 69 to 529 s each on 8 vCPUs (AMD EPYC, Intel Xeon).", "HSE06 band edges, in the primitive cell (14 atoms): 20 s on 32 vCPUs (AMD EPYC).", "r²SCAN band edges, in the primitive cell, 2 runs (14 atoms): 8 to 75 s each on 32 vCPUs (AMD EPYC).", "HSE06 relaxation, in the main cell, 11 runs: 7 to 21 s each on one H100.", "r²SCAN relaxation, in the large cell: 64 s on 32 vCPUs (AMD EPYC).", "r²SCAN relaxation, in the large cell, 2 runs: 7 s each on one H100.", "PBE0 relaxation, in the main cell, 3 runs: 7 s each on one H100.", "PBE0 band edges, in the primitive cell (14 atoms): 19 s on 32 vCPUs (AMD EPYC)."]}